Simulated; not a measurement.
{"formula": "ScOsO4", "space_group": "P2_1/c", "property": "magnetic ground state among collinear orders", "method": {"name": "r²SCAN", "program": "dft", "known_error": "On insulators without a U in our tests, it told rightly whether a magnet has a net moment or is an antiferromagnet in 124 of 135, missed measured ordered moments by 0.4 μB on average, and gave an order to 9 of 22 that really have none. Its competing phases and elements may have used any of our builds. Put on one zero, their energies agreed within 0.13 meV per atom in nine of ten, but about one magnetic run in fifty ended in another state."}, "notes": ["The moments are spins alone, and a site's is that within a sphere whose radius is about 0.4 of its atom's shortest bond. That holds only a third to three quarters of a 4d or 5d ion's spin.", "A label such as O1 counts that element's sites, in the structure's order.", "The values with spin–orbit coupling rest on a further run, with no atom moved and the spins started along c. All the others leave it out.", "With spin–orbit coupling a gap in r²SCAN is usually too narrow, so it needn't be nearer the real one than the gap without.", "The magnetic orders were compared without spin–orbit coupling, which is strong on Os, and can change which is lowest."], "caution": "Some of these results are doubtful; see the notes after them.", "values": {"magnetic_order": "antiferromagnetic", "kind_of_order_is_decided_in_this_method": true, "net_moment_μB_per_formula_unit": 0.0, "site_moments_μB": {"Os": [1.18, -1.18], "O1": [0.16, -0.16], "O2": [0.04, -0.04]}, "with_spin_orbit": {"sizes_of_spin_moments_μB": {"Os": 1.13, "O": {"from": 0.04, "to": 0.15}}}, "without_it_on_the_same_k_points": {"sizes_of_spin_moments_μB": {"Os": 1.18, "O": {"from": 0.04, "to": 0.16}}}, "list_of_orders": [{"order": "the ground state's order (spins opposed in all of the Os–Os pairs at 3.65 Å, none at 4.68 Å and all at 5.68 Å)", "energy_meV_per_magnetic_atom": -200}, {"order": "spins opposed in all of the Os–Os pairs at 3.65 Å, none at 4.68 Å and none at 5.68 Å", "energy_meV_per_magnetic_atom": -187}, {"order": "spins opposed in half of the Os–Os pairs at 3.65 Å, all at 4.68 Å and all at 5.68 Å", "energy_meV_per_magnetic_atom": -127}, {"order": "spins opposed in half of the Os–Os pairs at 3.65 Å, none at 4.68 Å and all at 5.68 Å", "energy_meV_per_magnetic_atom": -122}, {"order": "parallel spins", "energy_meV_per_magnetic_atom": 0}]}, "structure": {"cell": {"a": 5.67, "b": 4.68, "c": 5.578, "beta": 112.22}, "sites": [["Sc", "2a", 0, 0, 0], ["Os", "2d", 0.5, 0, 0.5], ["O", "4e", 0.1689, 0.179, 0.3668], ["O", "4e", 0.3644, 0.7102, 0.6704]], "relaxed_in": "r²SCAN", "starting_structure": "a calculated one from the Alexandria database"}, "ground_state": {"method": "r²SCAN", "program": "dft", "energy_above_hull_meV_per_atom": 0}, "notes_on_the_results": {"notes": ["By their coarse meshes of k-points, the list's energies can be several meV off.", "Spins are opposed in all of the Os–Os pairs at 3.64 Å and in none at 4.68 Å. The spins form alternating (1 0 −2) layers, 2.8 Å apart.", "This is the lowest state found from 11 collinear starts. The list's distances and energies, per Os, are from rougher runs with fewer k-points, on the structure relaxed from parallel spins. With the two compared states relaxed and with the full k-points, this state lies 203 meV per Os below parallel spins. The list leaves out further states, from −119 up. In the list, the state at 0 is a metal.", "Without a U, the gap in r²SCAN of a compound with moments on an open d shell can be several times too narrow."]}}